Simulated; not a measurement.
{"formula": "Ba2MgAgAu", "space_group": "P4/nmm", "property": "Bader charges", "method": {"name": "r²SCAN, with Bader's analysis of the density", "program": "our DFT code", "known_error": "In our tests on over 100 crystals, our DFT code's and VASP's mean charges of an element differed by 0.01 e in the median, and by about 0.3 e at most, in perchlorates, where our DFT code's match a calculation with all the electrons."}, "notes": ["A Bader charge is not an oxidation state: in a salt it's usually smaller, and in an alloy it also counts how the atoms share the space.", "Our own script averages the atoms' charges, and gives any maximum of the density on a bond between two like atoms of a non-metal or metalloid to those atoms.", "Electrons between the atoms, as in an electride, count as an atom's unless the density has a maximum there.", "The values leave out spin–orbit coupling."], "values": {"mean_charges_e": {"Ba": 1.18, "Mg": 1.22, "Ag": -2.2, "Au": -1.39}, "mean_basin_volumes_Å3": {"Ba": 33.4, "Mg": 10.8, "Ag": 50.8, "Au": 45.6}}, "structure": {"origin_choice": 2, "cell": {"a": 4.674, "c": 15.936}, "sites": [["Ba", "2c", 0.25, 0.25, 0.1887], ["Ba", "2c", 0.25, 0.25, 0.6015], ["Mg", "2a", 0.75, 0.25, 0], ["Ag", "2c", 0.25, 0.25, 0.8978], ["Au", "2c", 0.25, 0.25, 0.3947]], "relaxed_in": "r²SCAN", "starting_structure": "a calculated one from the Alexandria database"}, "ground_state": {"method": "r²SCAN", "program": "our DFT code", "energy_above_hull_meV_per_atom": 34, "magnetic_order": "none"}, "run_times": {"this_property": ["Our DFT code, r²SCAN single point with Bader charges (10 atoms, 256 k-points): 25 s on 4 vCPUs (AMD EPYC)."]}}